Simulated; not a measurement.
{"formula": "RbBiGeS4", "space_group": "P2_1/c", "property": "the band gap in the modified Becke–Johnson potential, a semilocal stand-in for a hybrid", "method": {"name": "the mBJ potential, starting from the crystal as relaxed in r²SCAN+rVV10", "program": "VASP 6.6.1", "run_in": "mBJ", "in_general": "Tran and Blaha's potential (2009) is made for gaps. It is self-consistent on the ground state's structure and magnetic order, without spin–orbit coupling. In our tests against measured gaps, it erred by 0.2 eV without bias for 29 common s–p semiconductors, where r²SCAN was 0.55 too low. mBJ averaged 0.7 too low for wide-gap insulators, 0.4 for empty d shells and 1.3 for copper(I). Open d shells can be far off. VASP gives the potential and its levels, and our own scripts find the band edges.", "caveats": ["The authors of mBJ fitted its two parameters to the measured band gaps of 23 solids, and this crystal may have been among them."]}, "values": {"band_gap_in_mBJ_in_eV": 2.52, "excess_of_the_least_direct_gap_over_the_band_gap_in_mBJ_in_eV": 0.14}, "structure": {"cell": {"a": 6.57, "b": 6.784, "c": 17.804, "beta": 108.32}, "sites": [["Rb", "4e", 0.225, 0.2505, 0.466], ["Bi", "4e", 0.2626, 0.2052, 0.2205], ["Ge", "4e", 0.2936, 0.7306, 0.8413], ["S", "4e", 0.0859, 0.7527, 0.4167], ["S", "4e", 0.0858, 0.6734, 0.7174], ["S", "4e", 0.4735, 0.5124, 0.1355], ["S", "4e", 0.5025, 0.0037, 0.1445]], "relaxed_in": "r²SCAN+rVV10", "starting_structure": "a measured one from the Crystallography Open Database"}, "notes_on_the_results": {"notes": ["Band gap in mBJ, by VASP, on the structure that r²SCAN+rVV10 gave: 2.52 eV, indirect, from a point near k = (0.21, 0.19, −0.46) to the zone-boundary point k = (0.5, 0, 0). The least direct gap is 2.66 eV, at the zone-boundary point k = (0.5, 0, 0). Here k is in the reciprocal axes of the conventional cell.", "The potential's strength c, which follows from the cell's mean of |∇ρ|/ρ, is 1.28. Becke and Johnson's own potential has c = 1.", "Band gap in r²SCAN+rVV10 itself, by our DFT code in the ground state: 2.11 eV, indirect, from a point near k = (0.21, 0.17, −0.46) to the zone-boundary point k = (0.5, 0, 0)."]}, "run_times": {"this_calculation": ["VASP, mBJ ground state and band-edge search (28 atoms, 12 k-points): 38 min on 16 vCPUs (AMD EPYC)."]}}